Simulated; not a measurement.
{"title": "Ge₂H₅* + H* → GeH₂* + GeH₄(g), at the two atoms of one dimer (Ge–Ge₂H₅ and Ge–H) on otherwise H-covered Si(001)-2×1", "sort": "elimination from an adsorbed fragment", "process": "epitaxy on Si from the vapour, or its doping, pretreatment or contamination", "equation": "Ge₂H₅* + H* → GeH₂* + GeH₄(g)", "surface": "H-covered Si(001)-2×1: rows of dimers, eight to a cell. Each dangling bond bears H, except at the reacting site. The site is the two atoms of one dimer (Ge and Ge), of which the first bears Ge₂H₅ and the second H. In the equation, * marks a group on the surface.", "series": [{"series": "elimination from an adsorbed fragment, as the reaction changes (crystal: Si; face: (001)-2×1; cover of the other sites: H; site: the two atoms of one dimer; site's atoms: Ge and Ge)", "what_changes": "the reaction", "here": "Ge₂H₅* + H* → GeH₂* + GeH₄(g), at the two atoms of one dimer (Ge–Ge₂H₅ and Ge–H)"}, {"series": "elimination from an adsorbed fragment, as the site's atoms change (reaction: Ge₂H₅* + H* → GeH₂* + GeH₄(g); crystal: Si; face: (001)-2×1; cover of the other sites: H; site: the two atoms of one dimer)", "what_changes": "the site's atoms", "here": "at the two atoms of one dimer (Ge–Ge₂H₅ and Ge–H)"}, {"series": "elimination from an adsorbed fragment, as the face changes (reaction: Ge₂H₅* + H* → GeH₂* + GeH₄(g); crystal: Si; cover of the other sites: H; site's atoms: Ge and Ge)", "what_changes": "the face", "here": "(001)-2×1, at the two atoms of one dimer (Ge–Ge₂H₅ and Ge–H)"}, {"series": "elimination from an adsorbed fragment, as the site changes (reaction: Ge₂H₅* + H* → GeH₂* + GeH₄(g); crystal: Si; face: (001)-2×1; cover of the other sites: H; site's atoms: Ge and Ge)", "what_changes": "the site", "here": "at the two atoms of one dimer (Ge–Ge₂H₅ and Ge–H)"}], "method": {"slab": "The slab has 7 atomic layers, and was built at the bulk's r²SCAN+rVV10 lattice constants. Its lowest two layers are held, as is the underside's ending of H. The top's reconstruction and cover were chosen, and weren't tested against others. For this record DFT relaxed all but the 64 held atoms of the slab's 166 (Ge₄Si₁₁₀H₅₂), in a periodic cell of 15.37 by 15.37 Å at 90° (2.36 nm²) that is 27.5 Å high. Any DFT that went into making the slab beforehand, as for its lattice constants, was done in our DFT code, another plane-wave PAW code.", "dft": "Plane-wave PAW DFT in VASP 6.6.1, with a cutoff of 500 eV, the single k-point (0.25, 0.25), Gaussian smearing of 0.02 eV and a dipole correction. Each gas is one molecule in a box, at the same cutoff. The PAW datasets are VASP's Ge_d, H_GW and Si, whose projectors are applied in real space on slabs. Structures were converged on r²SCAN+rVV10's own forces, to 0.03 eV/Å unless a doubt says otherwise, by our optimiser, in which a learned potential only chooses the next point. Each energy is then a single point from a fresh start, with its total moment held at a whole number. Where a closed shell on a slab had orbitals that polarise easily, or a narrow gap, a start with opposed moments was tried too, and a triplet if that won, if the gap was narrow or, in r²SCAN+rVV10, if one atom had filled and empty levels close together. A molecule with a small gap was tried at other total moments. Other methods began from r²SCAN+rVV10's moments, and on a slab kept an open shell's total. The lowest state is given, and that search can miss a lower one. The values in HSE06-D3(BJ), rev-vdW-DF2 and RPBE are such single points on r²SCAN+rVV10's structures, and not those methods' own minima or saddles. RPBE has no dispersion term, so can put a state that dispersion binds, as it does a large adsorbed molecule, far too high. Short launches in RPBE start each run, seed its spins, and print the charges of r²SCAN+rVV10's orbitals, which they then hold still. Their energies and forces, of which VASP can warn, aren't used.", "search": "Paths were searched with the potential PET-MAD (PET-MAD-S 1.6, learned from r²SCAN without spin), with D3(BJ) added. From 2 choices of reacting atoms it relaxed 112 poses with the bonds half made, tried to climb from 18 of them to saddles, and drove the bonds from 10 other starts, and found 12 paths, repeats included. The choices were of these sorts: the group's GeH₃ leaves with the other site's H; the group's GeH₃ leaves with the other site's H, and its Ge atom bonds to that site. 2 of the lowest paths were then tried in DFT. The record gives one that runs downhill from the gas if there is one, and otherwise the lowest, preferring those without side reactions. Each saddle has a negative curvature in DFT, and was followed down on both sides. A lower path, or another reaction altogether, may exist.", "clusters": "A value “on a cluster” is the slab's in HSE06-D3(BJ), plus the named method's less HSE06-D3(BJ)'s on H14Ge4Si2, which is cut from each structure around the reacting atoms, with H on its 8 cut bonds. A gas is its own cluster. Those runs are PySCF's, all-electron and scalar-relativistic (X2C), with density fitting and no counterpoise correction. The functionals are in x2c-TZVPPall with added diffuse functions, and the VV10 and rVV10 terms are evaluated on densities that were converged without them. CCSD(T) is on restricted Hartree–Fock orbitals in x2c-TZVPPall, with a frozen core, and without the empty natural orbitals that MP2 and HSE06 hardly fill. MP2 adds those orbitals and the step to x2c-QZVPPall with diffuse functions, without extrapolating. Whatever the cluster leaves out, such as most of a molecule's binding by dispersion, stays the hybrid's. As a test of the cut, the change from r²SCAN+rVV10 to HSE06-D3(BJ) in the barrier differs by 0.02 eV between cluster and slab, or 1% of that value. In six other cases, ωB97M-V's values on a cluster lay a mean 0.07 eV (6%) from its values on the whole slab in our DFT code, mostly binding more, and 0.19 eV (25%) for one adsorption.", "zero_point_terms": "They are harmonic, from the vibrations of 12 atoms at and around the reacting bonds, with all the others held. Each is for r²SCAN+rVV10's own states, and needn't suit a method whose value is between others. DFT's are from central differences of 0.03 Å, which soften the turning of an X–H, so that a free H₂'s or HF's reads up to about 200i cm⁻¹. "}, "known_errors": ["This sort of step hasn't been checked against measurements. Where 17 of our saddles' energies from the gas were set against experiments, mostly for small molecules on silicon and metals, r²SCAN+rVV10 was off by 0.38 eV on average (70% of their mean size), and too low in 16. On the same structures the error was 0.30 eV (55%) in rev-vdW-DF2, 0.28 eV (51%) in RPBE. These checks, and any counts of repeated searches, are from calculations in our DFT code, another code. On our DFT code's structures for 81 cases, VASP's barriers and energies differed from that code's by a mean 0.016 eV in r²SCAN+rVV10 (1.4% of their mean size), by 0.009 eV or less in HSE06-D3(BJ) and RPBE (under 1%), and by 0.031 eV in rev-vdW-DF2 (3%). In the 38 quickest of 64 cases that were repeated whole, r²SCAN+rVV10's values differed by a median 0.013 eV (1%). But three of those searches ended with another path or site, and had values up to fourfold, or 1.5 eV, apart.", "In 94 random steps of this kind, a second search with two to four times the tries found a path more than 0.1 eV lower, or one with no barrier, in 6, where barriers averaged 1.0 eV. Six slower ones hadn't ended, and neither search can find a mechanism that wasn't among its routes.", "In our DFT code, a finer k-mesh moved barriers and reaction energies by under 0.01 eV on average (under 1%), and by 0.17 eV at most.", "Energies are electronic ones, extrapolated to no smearing, with no zero-point, thermal or entropy terms and no spin–orbit coupling. They hold for this slab and coverage, and the slab's size wasn't varied for this case."], "doubts": ["Some of these results are doubtful; see the notes after them."], "reacting_bonds": {"site_and_mechanism": "the group's GeH₃ leaves with the other site's H, and its Ge atom bonds to that site", "bonds_to_form": ["Ge161–H159", "Ge160–Ge12"], "bonds_to_break": ["Ge160–Ge161", "Ge12–H159"]}, "outcome": "Three saddles were found on the path.", "values": [{"quantity": "barrier", "definition": "The energy of saddle 3 less that of the surface before the step. It's the path's largest rise from a minimum to a later saddle. In CCSD(T) on a cluster, HSE06-D3(BJ), rev-vdW-DF2, RPBE and ωB97M-V on a cluster, another of the path's saddles or minima gives a larger value, which is the one given.", "eV": {"r²SCAN+rVV10": 2.37, "CCSD(T) on a cluster": 2.7, "HSE06-D3(BJ)": 2.43, "rev-vdW-DF2": 2.08, "RPBE": 2.13, "ωB97M-V on a cluster": 2.6}, "agreement": "The slab's 3 methods with dispersion span 0.35 eV, or 15% of r²SCAN+rVV10's value.", "zero_point_term_to_add_eV": {"r²SCAN+rVV10": -0.09}}, {"quantity": "reverse barrier", "definition": "The energy of saddle 3 less that of the path's end. It's the largest such rise on the way back from the path's end. In CCSD(T) on a cluster, HSE06-D3(BJ), rev-vdW-DF2, RPBE and ωB97M-V on a cluster, another of the path's saddles or minima gives a larger value, which is the one given.", "eV": {"r²SCAN+rVV10": 0.97, "CCSD(T) on a cluster": 1.31, "HSE06-D3(BJ)": 1.05, "rev-vdW-DF2": 0.9, "RPBE": 0.77, "ωB97M-V on a cluster": 1.27}, "agreement": "The slab's 3 methods with dispersion span 0.15 eV, or 15% of r²SCAN+rVV10's value.", "zero_point_term_to_add_eV": {"r²SCAN+rVV10": -0.05}}, {"quantity": "reaction energy, with further reactions", "definition": "The energy of the products apart less that of the surface before the step. It's negative where the step releases energy. The surface after was relaxed from this path's end, and may not be in its lowest form. It isn't that of the equation as written, since other bonds have changed too (in the surface after the step, Ge12–H166 formed).", "eV": {"r²SCAN+rVV10": 1.63, "CCSD(T) on a cluster": 1.68, "HSE06-D3(BJ)": 1.71, "rev-vdW-DF2": 1.41, "RPBE": 1.16, "ωB97M-V on a cluster": 1.64}, "agreement": "The slab's 3 methods with dispersion agree on the sign, and span 0.30 eV, or 18% of r²SCAN+rVV10's value. RPBE, without dispersion, has the same sign as r²SCAN+rVV10.", "zero_point_term_to_add_eV": {"r²SCAN+rVV10": -0.08}}, {"quantity": "reaction energy to the lowest product found", "definition": "The same equation's energy, to the lowest product of a separate search over sites and conformers, which a learned potential proposed and DFT relaxed. No path to that product was calculated. This case's series take this value. Its route or site, before it relaxed: the group's GeH₃ leaves with the other site's H, and its Ge atom bonds to that site. In it Ge12 is bonded to Si28, Si24, Ge160 and Ge11; Ge160 is bonded to H165, H166, Ge11 and Ge12.", "eV": {"r²SCAN+rVV10": 1.4, "HSE06-D3(BJ)": 1.53, "rev-vdW-DF2": 1.31, "RPBE": 1.04}, "agreement": "The slab's 3 methods with dispersion agree on the sign, and span 0.22 eV, or 16% of r²SCAN+rVV10's value. RPBE, without dispersion, has the same sign as r²SCAN+rVV10."}, {"quantity": "reaction energy before anything leaves", "definition": "The energy of the path's end less that of the surface before the step.", "eV": {"r²SCAN+rVV10": 1.4, "CCSD(T) on a cluster": 1.39, "HSE06-D3(BJ)": 1.38, "rev-vdW-DF2": 1.18, "RPBE": 1.36, "ωB97M-V on a cluster": 1.34}, "agreement": "The slab's 3 methods with dispersion agree on the sign, and span 0.22 eV, or 16% of r²SCAN+rVV10's value. RPBE, without dispersion, has the same sign as r²SCAN+rVV10.", "zero_point_term_to_add_eV": {"r²SCAN+rVV10": -0.05}}, {"quantity": "desorption energy of what leaves, with further reactions", "definition": "The energy of the products apart less that of the path's end. It includes the surface's relaxation afterwards, and no barrier to it was searched for. It isn't that of the equation as written, since other bonds have changed too (in the surface after the step, Ge12–H166 formed).", "eV": {"r²SCAN+rVV10": 0.24, "CCSD(T) on a cluster": 0.3, "HSE06-D3(BJ)": 0.34, "rev-vdW-DF2": 0.24, "RPBE": -0.19, "ωB97M-V on a cluster": 0.3}, "agreement": "The slab's 3 methods with dispersion agree on the sign, and span 0.10 eV, or 42% of r²SCAN+rVV10's value. RPBE, without dispersion, has the opposite sign to r²SCAN+rVV10.", "zero_point_term_to_add_eV": {"r²SCAN+rVV10": -0.03}}], "rate_constants": {"about": "log₁₀ of rates in s⁻¹ over one saddle at one site, by harmonic transition-state theory. Each takes its method's energies, and r²SCAN+rVV10's quantum vibrations of the atoms that the zero-point terms cover, with those under 50 cm⁻¹ raised to that. The spread is that of the methods with dispersion. It isn't the whole error, since tunnelling, other paths, anharmonic motion and the other atoms' entropy are left out. None is given where a barrier is too low for the theory, or from a molecule that the method binds by under 3kT. They haven't been checked against measurements, and aren't rates of growth or etching.", "tables": [{"of": "From the surface before the step over saddle 3. In CCSD(T) on a cluster, HSE06-D3(BJ), rev-vdW-DF2, RPBE and ωB97M-V on a cluster another saddle or minimum gives a larger rise, so there the step is probably slower.", "rates": [{"celsius": 400, "log10_per_second": {"r²SCAN+rVV10": -2.9, "CCSD(T) on a cluster": -4.2, "HSE06-D3(BJ)": -2.8, "rev-vdW-DF2": -0.4, "RPBE": -0.8, "ωB97M-V on a cluster": -3.1}, "spread_in_decades": 3.8}, {"celsius": 600, "log10_per_second": {"r²SCAN+rVV10": 1.1, "CCSD(T) on a cluster": 0.1, "HSE06-D3(BJ)": 1.2, "rev-vdW-DF2": 3.1, "RPBE": 2.7, "ωB97M-V on a cluster": 1.0}, "spread_in_decades": 3.0}, {"celsius": 800, "log10_per_second": {"r²SCAN+rVV10": 3.6, "CCSD(T) on a cluster": 2.8, "HSE06-D3(BJ)": 3.7, "rev-vdW-DF2": 5.2, "RPBE": 5.0, "ωB97M-V on a cluster": 3.5}, "spread_in_decades": 2.4}, {"celsius": 1000, "log10_per_second": {"r²SCAN+rVV10": 5.4, "CCSD(T) on a cluster": 4.7, "HSE06-D3(BJ)": 5.4, "rev-vdW-DF2": 6.7, "RPBE": 6.5, "ωB97M-V on a cluster": 5.3}, "spread_in_decades": 2.0}]}, {"of": "Backwards from the path's end over saddle 3. The molecule can desorb instead, so this doesn't rank gases by how readily they react. In CCSD(T) on a cluster, HSE06-D3(BJ), rev-vdW-DF2, RPBE and ωB97M-V on a cluster another saddle or minimum gives a larger rise, so there the step is probably slower.", "rates": [{"celsius": 400, "log10_per_second": {"r²SCAN+rVV10": 6.1, "CCSD(T) on a cluster": 4.7, "HSE06-D3(BJ)": 6.0, "rev-vdW-DF2": 7.0, "RPBE": null, "ωB97M-V on a cluster": 5.5}, "spread_in_decades": 2.3}, {"celsius": 600, "log10_per_second": {"r²SCAN+rVV10": null, "CCSD(T) on a cluster": 6.7, "HSE06-D3(BJ)": 7.7, "rev-vdW-DF2": null, "RPBE": null, "ωB97M-V on a cluster": 7.3}}, {"celsius": 800, "log10_per_second": {"r²SCAN+rVV10": null, "CCSD(T) on a cluster": null, "HSE06-D3(BJ)": 8.7, "rev-vdW-DF2": null, "RPBE": null, "ωB97M-V on a cluster": null}}]}]}, "notes": ["Where two minima follow each other on the path, the saddle between them wasn't located. They can differ in conformation or in bonding.", "HSE06-D3(BJ)'s exact exchange is on VASP's coarser grid (PRECFOCK = Fast). "], "states": {"about": "All of these are r²SCAN+rVV10's, unless a key names another method. An atom's number is its place in the cell, and a bonded neighbour is any atom within about 1.3 times the sum of the covalent radii, which at a saddle can be a mere contact. Energies count from the surface before the step, with any arriving gas far away. An imaginary wavenumber is from DFT's curvature along a direction that the optimiser's model gave, so its size is roughly a lower limit. Stiff vibrations are the harmonic ones above 1300 cm⁻¹, of the atoms around the reacting bonds alone. A slab's gap and edges are those of the whole thin slab at its k-points, surface states and underside included, so they aren't the material's own. Those points omit Γ, so they can overstate even the slab's gap, and serve only to compare states. Where a molecule has no bound empty level, its LUMO is a state of its box. The dipole is the whole cell's, and is positive where its positive end is on top. Bader's charges are left out where their basins were doubtful, and on a slab with covalent bonds between like atoms, where their signs can mislead. Hirshfeld's are on another scale, and are usually several times smaller. ", "in_order": [{"state": "the surface before the step", "is": "a minimum", "energy_eV": 0.0, "lengths_Å": {"Ge161–H159": 3.47, "Ge160–Ge12": 4.12, "Ge160–Ge161": 2.4, "Ge12–H159": 1.54}, "stiff_vibrations_per_cm": [2059, 2091, 2110, 2121, 2139, 2147], "bonded_neighbours_Å": {"Ge12": "H159 1.54, Si24 2.39, Si28 2.39, Ge11 2.50", "H159": "Ge12 1.54", "Ge160": "H166 1.53, H165 1.53, Ge161 2.40, Ge11 2.42", "Ge161": "H163 1.53, H162 1.53, H164 1.53, Ge160 2.40"}, "hirshfeld_charges_e": {"Ge12": 0.06, "H159": -0.06, "Ge160": 0.12, "Ge161": 0.18}, "gap_eV": {"r²SCAN+rVV10": 1.99, "HSE06-D3(BJ)": 2.42}, "band_edges_from_the_vacuum_eV": {"r²SCAN+rVV10": {"highest_filled": -5.35, "lowest_empty": -3.36}, "HSE06-D3(BJ)": {"highest_filled": -5.6, "lowest_empty": -3.18}}, "dipole_e_Å": 0.25}, {"state": "the path's start", "is": "a minimum", "energy_eV": 0.0, "lengths_Å": {"Ge161–H159": 3.46, "Ge160–Ge12": 4.12, "Ge160–Ge161": 2.41, "Ge12–H159": 1.54}}, {"state": "saddle 1", "is": "a saddle", "energy_eV": 1.42, "lengths_Å": {"Ge161–H159": 3.27, "Ge160–Ge12": 4.55, "Ge160–Ge161": 2.71, "Ge12–H159": 1.54}, "angles_deg": {"Ge160–Ge161–H159": 105, "Ge12–H159–Ge161": 103, "Ge161–Ge160–Ge12": 59, "H159–Ge12–Ge160": 89}, "imaginary_wavenumber_per_cm": 211, "stiff_vibrations_per_cm": [1807, 1942, 2066, 2095, 2132, 2146], "bonded_neighbours_Å": {"Ge12": "H159 1.54, Si24 2.39, Si28 2.39, Ge11 2.52", "H159": "Ge12 1.54", "Ge160": "H165 1.57, H166 1.61, Ge11 2.48, Ge161 2.71", "Ge161": "H162 1.53, H163 1.53, H164 1.53, H166 1.93, Ge160 2.71"}, "hirshfeld_charges_e": {"Ge12": 0.06, "H159": -0.06, "Ge160": 0.08, "Ge161": 0.26}, "gap_eV": {"r²SCAN+rVV10": 1.98, "HSE06-D3(BJ)": 2.41}, "dipole_e_Å": 0.37, "other_bonds_since_the_reactants": "Ge161–H166 formed"}, {"state": "intermediate 1", "is": "a minimum", "energy_eV": 1.32, "lengths_Å": {"Ge161–H159": 3.41, "Ge160–Ge12": 4.41, "Ge160–Ge161": 3.06, "Ge12–H159": 1.54}, "other_bonds_since_the_reactants": "Ge161–H166 formed"}, {"state": "intermediate 2", "is": "a minimum", "energy_eV": 1.37, "lengths_Å": {"Ge161–H159": 3.28, "Ge160–Ge12": 4.49, "Ge160–Ge161": 3.05, "Ge12–H159": 1.54}, "other_bonds_since_the_reactants": "Ge161–H166 formed"}, {"state": "saddle 2", "is": "a saddle", "energy_eV": 2.35, "lengths_Å": {"Ge161–H159": 1.72, "Ge160–Ge12": 3.98, "Ge160–Ge161": 3.51, "Ge12–H159": 1.7}, "angles_deg": {"Ge160–Ge161–H159": 71, "Ge12–H159–Ge161": 165, "Ge161–Ge160–Ge12": 53, "H159–Ge12–Ge160": 57}, "stiff_vibrations_per_cm": [1500, 1721, 1863, 2058, 2152, 2187], "bonded_neighbours_Å": {"Ge12": "H159 1.70, Si24 2.39, Si28 2.39, Ge11 2.52", "H159": "Ge12 1.70, Ge161 1.72", "Ge160": "H165 1.59, H166 1.64, Ge11 2.48", "Ge161": "H162 1.52, H163 1.52, H164 1.54, H159 1.72"}, "hirshfeld_charges_e": {"Ge12": 0.1, "H159": -0.07, "Ge160": 0.0, "Ge161": 0.31}, "gap_eV": {"r²SCAN+rVV10": 1.39, "HSE06-D3(BJ)": 1.79}, "dipole_e_Å": 0.14}, {"state": "intermediate 3", "is": "a minimum", "energy_eV": 2.23, "lengths_Å": {"Ge161–H159": 1.59, "Ge160–Ge12": 4.2, "Ge160–Ge161": 4.29, "Ge12–H159": 1.83}}, {"state": "intermediate 4", "is": "a minimum", "energy_eV": 2.22, "lengths_Å": {"Ge161–H159": 1.59, "Ge160–Ge12": 4.19, "Ge160–Ge161": 4.85, "Ge12–H159": 1.86}}, {"state": "saddle 3", "is": "a saddle", "energy_eV": 2.37, "lengths_Å": {"Ge161–H159": 1.55, "Ge160–Ge12": 3.76, "Ge160–Ge161": 4.35, "Ge12–H159": 2.23}, "angles_deg": {"Ge160–Ge161–H159": 61, "Ge12–H159–Ge161": 170, "Ge161–Ge160–Ge12": 55, "H159–Ge12–Ge160": 75}, "stiff_vibrations_per_cm": [1802, 1830, 1918, 2146, 2168, 2201], "bonded_neighbours_Å": {"Ge12": "Si28 2.37, Si24 2.37, Ge11 2.45", "H159": "Ge161 1.55", "Ge160": "H165 1.60, H166 1.60, Ge11 2.49", "Ge161": "H162 1.52, H163 1.52, H164 1.52, H159 1.55"}, "hirshfeld_charges_e": {"Ge12": 0.12, "H159": -0.08, "Ge160": -0.04, "Ge161": 0.27}, "gap_eV": {"r²SCAN+rVV10": 0.85, "HSE06-D3(BJ)": 1.21}, "dipole_e_Å": -0.08}, {"state": "the path's end", "is": "a minimum", "energy_eV": 1.4, "lengths_Å": {"Ge161–H159": 1.53, "Ge160–Ge12": 2.83, "Ge160–Ge161": 4.34, "Ge12–H159": 3.55}, "stiff_vibrations_per_cm": [1581, 1864, 2134, 2154, 2165, 2167], "bonded_neighbours_Å": {"Ge12": "H166 1.64, Si24 2.38, Si28 2.38, Ge11 2.52, Ge160 2.83", "H159": "Ge161 1.53", "Ge160": "H165 1.59, H166 1.94, Ge11 2.50, Ge12 2.83", "Ge161": "H164 1.52, H162 1.52, H163 1.52, H159 1.53"}, "hirshfeld_charges_e": {"Ge12": 0.06, "H159": -0.07, "Ge160": 0.11, "Ge161": 0.23}, "gap_eV": {"r²SCAN+rVV10": 1.89, "HSE06-D3(BJ)": 2.28}, "dipole_e_Å": 0.21, "other_bonds_since_the_reactants": "Ge12–H166 formed, and Ge160–H166 parted"}, {"state": "the surface after the step", "is": "a minimum", "lengths_Å": {"Ge160–Ge12": 2.83}, "stiff_vibrations_per_cm": [1632, 1868], "bonded_neighbours_Å": {"Ge12": "H166 1.63, Si24 2.38, Si28 2.38, Ge11 2.53, Ge160 2.83", "Ge160": "H165 1.59, Ge11 2.48, Ge12 2.83"}, "hirshfeld_charges_e": {"Ge12": 0.05, "Ge160": 0.11}, "gap_eV": {"r²SCAN+rVV10": 1.9, "HSE06-D3(BJ)": 2.3}, "band_edges_from_the_vacuum_eV": {"r²SCAN+rVV10": {"highest_filled": -5.31, "lowest_empty": -3.41}, "HSE06-D3(BJ)": {"highest_filled": -5.51, "lowest_empty": -3.21}}, "dipole_e_Å": 0.19, "other_bonds_since_the_reactants": "Ge12–H166 formed, and Ge160–H166 parted"}, {"state": "the leaving gas", "is": "a molecule of GeH₄", "lengths_Å": {"Ge161–H159": 1.52}, "stiff_vibrations_per_cm": [2157, 2172, 2174, 2176], "bonded_neighbours_Å": {"H159": "Ge161 1.52", "Ge161": "H164 1.52, H163 1.52, H162 1.52, H159 1.52"}, "hirshfeld_charges_e": {"H159": -0.06, "Ge161": 0.25}, "homo_lumo_gap_eV": {"r²SCAN+rVV10": 8.41, "HSE06-D3(BJ)": 8.66}}]}, "structures": {"about": "Positions in Å of the reacting groups and the atoms that hold them, with the vacuum along +z. The slab is periodic in its plane, so two bonded atoms may be printed a cell apart. The minima and saddles are r²SCAN+rVV10's.", "the path's start": "Ge11 8.33 7.69 15.03; Ge12 10.83 7.69 15.03; Si24 11.42 5.74 13.77; Si28 11.43 9.64 13.77; H159 11.39 7.68 16.46; Ge160 7.37 7.86 17.24; Ge161 9.02 8.76 18.74; H162 8.39 9.32 20.02; H163 10.01 7.66 19.13; H164 9.78 9.87 18.03; H165 6.15 8.79 17.16; H166 6.88 6.49 17.73", "saddle 1": "Ge11 8.34 7.68 15.08; Ge12 10.86 7.69 15.02; Si24 11.42 5.74 13.75; Si28 11.42 9.64 13.76; H159 11.49 7.67 16.42; Ge160 6.76 7.66 16.99; Ge161 8.97 8.43 18.36; H162 8.51 8.90 19.74; H163 10.02 7.33 18.49; H164 9.56 9.60 17.57; H165 6.81 9.16 17.47; H166 7.58 7.09 18.25", "saddle 2": "Ge11 8.19 7.69 15.16; Ge12 10.69 7.69 14.84; Si24 11.44 5.71 13.74; Si28 11.45 9.67 13.75; H159 11.02 7.66 16.50; Ge160 7.85 7.65 17.62; Ge161 11.29 7.19 18.13; H162 10.77 8.04 19.28; H163 11.20 5.68 18.31; H164 12.78 7.54 17.91; H165 8.53 9.09 17.67; H166 9.32 6.92 17.71", "saddle 3": "Ge11 8.18 7.69 15.14; Ge12 10.59 7.69 14.67; Si24 11.45 5.68 13.75; Si28 11.45 9.70 13.74; H159 11.93 7.82 16.46; Ge160 8.28 7.71 17.64; Ge161 12.62 7.88 17.85; H162 11.56 8.19 18.88; H163 13.28 6.53 18.08; H164 13.67 8.98 17.78; H165 9.30 8.93 17.50; H166 9.44 6.61 17.53", "the path's end": "Ge11 8.23 7.68 15.08; Ge12 10.74 7.69 14.83; Si24 11.42 5.69 13.74; Si28 11.42 9.70 13.76; H159 13.38 9.52 16.36; Ge160 9.37 7.63 17.30; Ge161 13.39 9.19 17.85; H162 12.19 9.85 18.51; H163 13.30 7.68 18.02; H164 14.68 9.70 18.47; H165 9.49 9.21 17.21; H166 11.11 7.59 16.43"}, "notes_on_the_results": {"doubts": ["By the path's end, Ge160–H166 parted too. The equation doesn't show that, and the energies include it.", "By the surface after the step, Ge12–H166 formed too. The equation doesn't show that, and the energies include it."]}, "run_times": ["relaxations with the learned potential PET-MAD and D3(BJ) (166 atoms): 41 s on 8 vCPUs (AMD EPYC).", "search for the step's paths with the learned potential PET-MAD and D3(BJ) (166 atoms): 4,343 s on 16 vCPUs (AMD EPYC).", "search for the lowest product with the learned potential PET-MAD and D3(BJ) (166 atoms): 351 s on 16 vCPUs (AMD EPYC).", "single points of a molecule or a capped cluster in HSE06-D3(BJ), ωB97M-V, r²SCAN+rVV10, in a triple-zeta basis, in PySCF, 7 runs (5 to 20 atoms): 16 to 217 s each on 8 vCPUs (AMD EPYC, Intel Xeon).", "CCSD(T) of a molecule or a capped cluster in a triple-zeta basis, with MP2 in a quadruple-zeta one, in PySCF, 6 runs (15 to 20 atoms): 321 to 2,363 s each on 16 vCPUs (AMD EPYC, Intel Xeon).", "CCSD(T) of a molecule or a capped cluster in a triple-zeta basis, with MP2 in a quadruple-zeta one, in PySCF (5 atoms): 13 s on 8 vCPUs (Intel Xeon)."]}